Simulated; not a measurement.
{"formula": "SrIn2S4", "space_group": "Cccm", "property": "refractive index and optical absorption", "method": {"name": "r²SCAN+rVV10 by independent particles, moved to HSE06's gap, without excitons, local fields, phonons or spin–orbit coupling", "program": "dft", "known_error": "In our tests on 54 crystals with direct gaps over 1.2 eV, it missed the refractive index measured below the gap by 3% on average, while Abbe numbers were about a quarter too high, and absorption near the edge was often only half the measured."}, "notes": ["The onsets share the error of HSE06's gap. In our tests on 150 semiconductors to which it gave 1 to 4 eV, HSE06 missed the measured gap by 0.3 eV on average, and was up to about 1 eV too narrow in ionic ones.", "The remaining notes are on the crystal's structure and ground state.", "The gap in r²SCAN+rVV10 is typically 20 to 30% too narrow, by our tests."], "values": {"refractive_index_at_long_wavelengths": 2.31, "electronic_permittivity": 5.32, "refractive_index_at_589_nm": 2.42, "refractive_index_at_589_nm_by_polarisation": {"along a": 2.56, "along b": 2.36, "along c": 2.35}, "birefringence_at_long_wavelengths": 0.183, "birefringence_at_589_nm": 0.212, "abbe_number": 15, "onset_of_direct_absorption_at_1_per_μm_eV": 3.35, "onset_above_band_gap_eV": 0.09, "onset_of_direct_absorption_at_10_per_μm_eV": 3.96, "direct_absorption_at_589_nm_per_μm": 0, "efficiency_of_an_ideal_solar_cell_0.5_μm_thick_by_direct_absorption_percent": 1.9}, "structure": {"cell": {"a": 6.543, "b": 10.41, "c": 10.543}, "sites": [["Sr", "4a", 0, 0, 0.25], ["In", "8l", 0.0034, 0.2772, 0], ["S", "8k", 0.25, 0.25, 0.1774], ["S", "8l", 0.2176, 0.9262, 0]], "relaxed_in": "r²SCAN+rVV10", "starting_structure": "a calculated one from the Open Quantum Materials Database"}, "ground_state": {"method": "r²SCAN+rVV10", "program": "dft", "energy_above_hull_meV_per_atom": 16, "magnetic_order": "none"}, "notes_on_the_results": {"notes": ["Every transition is moved up by 0.56 eV, which makes the least direct gap 3.31 eV, as in HSE06. The band gap in HSE06 is 3.26 eV, and without phonons nothing is absorbed between the two.", "The transition across r²SCAN+rVV10's least direct gap, at Γ, is allowed: its Kane energy 2|p|²/m is 2.24 eV, as a mean over polarisations (0.00 along a, 6.7 along b and 0.00 along c). Another strong transition lies only 0.04 eV higher, and isn't counted.", "Some polarisation reaches 1 per μm at 3.32 eV, and at 3.71 eV all of them do, a spread of 0.39 eV. By axis, it is first reached at 3.71 eV along a, 3.32 eV along b and 3.36 eV along c.", "Up to 10 eV, the mean ε₂, smoothed by 0.1 eV, has peaks of 8.3 at 5.2 eV and 8.9 at 6.5 eV.", "The remaining notes are on the crystal's structure and ground state.", "The crystal lies 16 meV per atom above another structure of this formula, a measured one (COD 8104369) in space group Fddd."]}, "run_times": {"this_property": ["HSE06 single point with band energies (14 atoms, 32 k-points, bands at 2 k-points): 27 s on 16 vCPUs (AMD EPYC).", "r²SCAN+rVV10 single point with independent-particle optics (14 atoms, 48 k-points, 24-point k-mesh for the optics, 136 bands, k·p interpolation between the k-points): 86 s on 4 vCPUs (AMD EPYC).", "r²SCAN+rVV10 single point with independent-particle optics (14 atoms, 48 k-points, 1 k-point for the optics, 39 empty bands): 30 s on 4 vCPUs (AMD EPYC).", "Together these used 15 vCPU-minutes."]}}